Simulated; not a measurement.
{"formula": "KNO2", "space_group": "P2_1/c", "property": "band gap", "method": {"name": "HSE06, without phonons or spin–orbit coupling, but for the values that name the coupling", "program": "dft"}, "notes": ["The nitrite ion also absorbs light near 3.5 eV, by an excitation within the ion, which a band gap leaves out (in water at 354 nm: Holliman et al., 2017, Sci. Rep. 7, 11105).", "HSE06's band edges were sought on its k-mesh, at points where the ground state's bands lie at or near their edges, and where its own levels pointed to a narrower gap. So a place that symmetry doesn't fix is usually taken from those bands, and is only rough.", "Coordinates of k are in the reciprocal axes of the conventional cell."], "structure": {"cell": {"a": 4.384, "b": 9.725, "c": 6.925, "beta": 107.47}, "sites": [["K", "4e", 0.0842, 0.1384, 0.285], ["N", "4e", 0.4275, 0.5909, 0.6806], ["O", "4e", 0.2965, 0.0888, 0.6953], ["O", "4e", 0.3461, 0.7029, 0.5892]], "relaxed_in": "r²SCAN", "starting_structure": "a calculated one from the Materials Project"}, "values": {"band_gap_eV": 4.49, "gap_type": "indirect", "valence_top_at": "zone-boundary point k = (0.5, 0.5, 0)", "conduction_bottom_at": "near k = (0.07, 0, 0.36)", "least_direct_gap_eV": 4.56, "least_direct_gap_at": "near k = (0.06, 0, 0.2)", "band_gap_with_spin_orbit_eV": 4.49}, "ground_state": {"method": "r²SCAN", "program": "dft", "energy_above_hull_meV_per_atom": 16, "band_gap_eV": 2.95, "magnetic_order": "none"}, "notes_on_the_results": {"notes": ["Spin–orbit coupling doesn't change the gap in r²SCAN on this structure, and so is taken not to change HSE06's."], "on_the_method": {"known_error": "In our tests on crystals other than halides to which it gave 4 to 6 eV, HSE06 missed 14 measured band gaps by 0.4 eV on average, nearly always too narrow, and 28 edges of absorption by as much, either way."}}, "run_times": {"this_property": ["HSE06 single point with band energies (16 atoms, 40 k-points, bands at 7 k-points): 25 s on 16 vCPUs (AMD EPYC).", "r²SCAN+SOC single point with band energies (16 atoms, 40 k-points, with a search for the band edges over many further k-points): 19 s on 16 vCPUs (AMD EPYC).", "Together these used 12 vCPU-minutes.", "Of these, the runs added for a study of the band edges with spin–orbit coupling (methods run: r²SCAN+SOC) used 5.1 vCPU-minutes.", "A calculation may also rest on runs that weren't added for it."]}}